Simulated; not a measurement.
{"formula": "Ag2MgSiTe4", "space_group": "I-42m", "property": "barrier to an ion's migration", "of": {"ion": "Ag", "charge": 1, "mechanism": "vacancy", "path": "the easiest"}, "method": {"name": "r²SCAN+rVV10 in a supercell, on paths from nudged elastic bands in the learned potential PET-MAD", "program": "The DFT code, with UPET 0.3.1 and ASE 3.30 for the paths", "known_error": "For vacancies of singly charged cations in eleven crystals in our tests, plain r²SCAN missed measured barriers by 0.1 eV on average, and at worst by 0.3 eV."}, "notes": ["The barrier is the least energy, above the lowest form of one isolated vacancy, at which the hops that were found join into an endless path. The energy to make the vacancy, its binding to other defects, and zero-point motion are left out.", "The supercell has 64 atoms and repeats every 12.5 Å, with the crystal's lattice held. The vacancy is made by removing Ag⁺, against a uniform background charge, so no polaron goes with it.", "The potential's own figures and the size corrections come from structures that the learned potential PET-MAD relaxed and DFT didn't. The potential was trained on r²SCAN, and has no notion of charge.", "Each energy has its own size correction, for the strain between the defect and its periodic copies, which the potential finds in a cell of 320 atoms.", "The search follows a limited number of forms and hops, and can miss a lower path.", "Fixed settings of the search for hops, unless a run says otherwise: BFGS relaxes the defect's forms to 0.015 eV/Å or for 150 steps, whichever comes first. Each hop is first relaxed halfway along, in up to 5 of the roomiest ways past the atoms in between. Only hops that may bear on a barrier, and a few more, get a band, by one of those ways. Another way gets one only if its middle lies below that band's top, so a lower way can be missed. A band starts with 5 to 9 images between its ends, and has springs of 1 eV/Å² and the improved tangent. FIRE moves it to 0.3 eV/Å or for 25 steps, and then, with its top image climbing and looser limits for the others, to 0.04 eV/Å or for 80 steps. A band that passes a resting place is split there. A top image that hasn't settled is then moved on its own, by BFGS. A hop is given up if its ends relax to other places, if over 0.12 eV/Å is left on its top image, or if an atom jumps over 2.2 Å between images. In a larger cell BFGS relaxes each form and saddle to 0.01 eV/Å or for 110 steps, with a saddle kept from moving along its unstable mode, or along its band if none is found. It counts as lost there if its fastest atom's distance to one of its 4 nearest neighbours changes by over 0.3 Å. Any band still running 120 minutes into the search is stopped, and so is any relaxation at 180 minutes.", "Fixed settings of the denser bands in PET-MAD: up to 12 hops that still have no saddle, and may decide the easiest path or the barrier that was asked for, get such bands from two starts, and keep the lower. Those have 7 to 35 images between their ends, whatever number the run has set, and springs of 5 eV/Å². FIRE moves them whole for up to 250 steps, and only then do their top images climb, by BFGS. They are given up 220 minutes into the search, and in this potential the search's other two limits on time are 180 minutes longer than usual.", "Fixed settings of DFT's correction of a hop: it takes up to 10 quasi-Newton steps, which start from the potential's force constants and move no atom over 0.2 Å. They end once the next is predicted to change the energy by under 0.02 eV, or 0.06 after the last that is allowed, and that change is added. A saddle whose first forces reach 0.15 eV/Å (rms) is also tested by a step off it, if any step is left.", "The values leave out spin–orbit coupling.", "The remaining notes are on the crystal's structure and ground state.", "r²SCAN+rVV10 puts Cu's and Ag's filled d levels too high, so such a compound's gap is typically 0.6 to 1.1 eV too narrow, and can close.", "With spin–orbit coupling a gap in r²SCAN+rVV10 is usually too narrow, so it needn't be nearer the real one than the gap without."], "caution": "Some of these results are doubtful; see the notes after them.", "structure": {"cell": {"a": 6.27, "c": 12.535}, "sites": [["Ag", "4d", 0, 0.5, 0.25], ["Mg", "2a", 0, 0, 0], ["Si", "2b", 0, 0, 0.5], ["Te", "8i", 0.2297, 0.2297, 0.3799]], "relaxed_in": "r²SCAN+rVV10", "starting_structure": "a calculated one, made by putting other elements into a structure from the Materials Project or the Crystallography Open Database and relaxing it with the learned potential PET-OMat"}, "values": {"barrier_eV": 0.63, "path_crosses_the_crystal": "in the ab plane", "hops_calculated_in_DFT": [{"between": "two Ag sites", "length_Å": 4.43, "direction": "along ⟨110⟩", "saddle_above_the_lowest_form_eV": 0.63}, {"between": "two Ag sites", "length_Å": 6.27, "direction": "along c", "saddle_above_the_lowest_form_eV": 0.73}], "neighbours_of_the_moving_ion": {"at_the_limiting_saddle": "5 Te at 2.73 to 3.18 Å and 1 Mg at 3.06 Å", "nearest_other_atom_there": "Si at 3.18 Å", "nearest_Te_there_had_they_not_moved": "2.62 to 3.32 Å", "nearest_Te_when_it_is_on_its_lattice_site": "4 at 2.76 Å"}, "size_correction_in_the_barrier_eV": -0.03, "by_the_learned_potential_alone": {"barrier_eV": 0.68, "energies_along_the_limiting_hop_without_size_correction_eV": [0.0, 0.11, 0.31, 0.53, 0.66, 0.71, 0.67, 0.54, 0.31, 0.12, 0.0], "limiting_hop_bows_by_Å": 1.0}}, "ground_state": {"method": "r²SCAN+rVV10", "program": "dft", "energy_above_hull_meV_per_atom": 30, "magnetic_order": "none"}, "notes_on_the_results": {"notes": ["For the vacancy, DFT's energy is that of a structure which the potential relaxed and DFT didn't, since DFT's forces on it were already small.", "On the potential's vacancy and saddle, r²SCAN+rVV10 found forces of 0.05 eV/Å (rms). Relaxing the saddle in r²SCAN+rVV10 moved atoms by up to 0.07 Å. That took 1 step for the saddle.", "Of 6 candidate hops, the potential has a finished band for each. With no correction for the cell's size, it has the limiting hop's top at 0.71 eV. The lowest hops that this calculation left to the potential are one of 8.87 Å along ⟨201⟩, with its top at 0.99 eV by a path that bows 3.0 Å; one of 7.68 Å along ⟨111⟩, at 1.09 eV by a path that bows 3.0 Å; one of 6.27 Å along a, at 1.09 eV.", "Joining hops into one network in all three directions takes 0.70 eV, by a calculation that rests partly on structures which only the potential relaxed. As the potential relaxes it, the path of the 0.70 eV hop bows 3.0 Å, so there may be other ways between its ends, which weren't followed.", "In the supercell the potential has 0.71 eV for the saddle that limits its own easiest path, and on the same structures, with no atom moved, a second potential, PET-OMat, has 0.62 eV."]}, "run_times": {"this_property": ["The learned potential PET-MAD, relaxations and nudged elastic bands for a vacancy's hops, then single points of the smaller cell in PET-OMat (63 atoms, at least 6 paths, minima and saddles relaxed again with 319 atoms): 34 min on 16 vCPUs (AMD EPYC).", "The learned potential PET-MAD, finite-difference Hessian to precondition DFT's steps, 3 runs (63 atoms): 33 to 35 s each on 4 vCPUs (Intel Xeon), summing to 1.7 min.", "r²SCAN+rVV10 single point, 5 runs (63 atoms, 4 k-points, charged cell): 18 to 24 s each on 16 vCPUs (AMD EPYC), summing to 1.8 min.", "Together these used 9.6 vCPU-hours."]}}